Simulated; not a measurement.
{"formula": "C4H12O14P2Zn", "space_group": "P-1", "property": "dielectric response", "method": {"name": "r²SCAN perturbation theory for the field, and r²SCAN+rVV10 finite displacements for the vibrations, at 0 K", "program": "dft"}, "notes": ["Any group that turns in the real crystal, and would add to the static permittivity, is held here in one orientation.", "The indices and the reflectance, at normal incidence, hold well below the gap and above the vibrations, and the polarisability is by Clausius and Mossotti's relation. A single permittivity is a mean over directions, and the single index and the reflectance follow from the mean electronic permittivity. The principal indices are listed lowest first, and the birefringence is their spread.", "Tensors have x along a and y in the plane of a and b, and a Born tensor is that of the atom at its site's listed position, with a row for each direction of the field. An element's sites are numbered in the structure's order.", "The listed frequencies are harmonic, at Γ and transverse, with each degenerate set given once. Stability away from Γ wasn't calculated.", "The remaining notes are on the crystal's structure and ground state.", "The gap in r²SCAN+rVV10 is typically 20 to 30% too narrow, by our tests."], "caution": "Some of these results are doubtful; see the notes after them.", "values": {"static_permittivity": 4.56, "electronic_permittivity": 2.41, "ionic_permittivity": 2.15, "refractive_index": 1.55, "principal_refractive_indices": [1.503, 1.568, 1.586], "birefringence": 0.082, "reflectance_below_the_gap": 0.047, "electronic_polarisability_Å3_per_formula_unit": 23.0, "static_permittivity_tensor": [[4.94, -0.19, -0.66], [-0.19, 4.51, 0], [-0.66, 0, 4.22]], "electronic_permittivity_tensor": [[2.4, -0.05, -0.11], [-0.05, 2.45, -0.03], [-0.11, -0.03, 2.38]], "born_charges_e": [{"site": "Zn", "mean": 2.42, "tensor": [[2.32, 0.11, -0.06], [-0.03, 2.68, 0.07], [0.27, 0.02, 2.27]]}, {"site": "H1", "mean": 0.07, "tensor": [[0.09, -0.09, 0.03], [-0.06, 0.05, -0.07], [0.05, 0.07, 0.07]]}, {"site": "H2", "mean": 0.06, "tensor": [[0.02, -0.08, 0.06], [0.02, 0.18, 0.01], [-0.05, 0.04, -0.01]]}, {"site": "H3", "mean": 0.56, "tensor": [[0.54, -0.17, 0.14], [-0.23, 0.54, -0.24], [0.15, -0.14, 0.59]]}, {"site": "H4", "mean": 0.77, "tensor": [[0.54, -0.53, -0.17], [-0.32, 1.41, 0.31], [-0.05, 0.22, 0.38]]}, {"site": "H5", "mean": 0.71, "tensor": [[1.19, 0.42, 0.28], [0.51, 0.58, 0.19], [0.12, 0.08, 0.35]]}, {"site": "H6", "mean": 0.83, "tensor": [[1.15, -0.42, -0.47], [-0.42, 0.57, 0.31], [-0.59, 0.37, 0.76]]}, {"site": "C1", "mean": 0.4, "tensor": [[0.16, 0.51, -0.16], [0.25, 0.22, -0.19], [-0.06, -0.68, 0.81]]}, {"site": "C2", "mean": 1.52, "tensor": [[1.21, -0.27, -0.52], [-0.24, 1.93, -0.46], [-0.69, -0.39, 1.42]]}, {"site": "P", "mean": 3.3, "tensor": [[3.28, 0.01, -0.32], [0.13, 3.36, -0.31], [-0.25, 0.19, 3.27]]}, {"site": "O1", "mean": -1.33, "tensor": [[-1.13, 0.09, 0.69], [0.11, -0.97, 0.06], [0.57, 0.12, -1.87]]}, {"site": "O2", "mean": -1.49, "tensor": [[-1.33, -0.47, -0.16], [-0.48, -1.81, -0.41], [-0.3, -0.54, -1.31]]}, {"site": "O3", "mean": -1.6, "tensor": [[-1.52, -0.21, 0.02], [-0.2, -1.97, 0.52], [-0.04, 0.52, -1.31]]}, {"site": "O4", "mean": -1.24, "tensor": [[-1.41, 0.06, 0], [-0.06, -1.32, -0.1], [0.01, -0.05, -0.97]]}, {"site": "O5", "mean": -1.17, "tensor": [[-1.15, 0.1, 0.6], [-0.06, -1.01, 0.36], [0.83, 0.24, -1.36]]}, {"site": "O6", "mean": -1.21, "tensor": [[-1.07, 0.45, 0.29], [0.58, -1.6, -0.02], [0.37, 0, -0.96]]}, {"site": "O7", "mean": -1.4, "tensor": [[-1.72, 0.55, -0.29], [0.46, -1.48, 0.02], [-0.23, -0.06, -1.0]]}], "infrared_active_frequencies_cm-1": [62, 82, 114, 120, 137, 156, 182, 184, 208, 237, 256, 269, 308, 349, 370, 400, 459, 516, 521, 563, 567, 638, 688, 707, 816, 854, 924, 937, 941, 1010, 1030, 1089, 1120, 1231, 1258, 1295, 1322, 1397, 1453, 1487, 1652, 1717, 2885, 2942, 3040, 3083, 3119, 3579], "permittivity_that_each_adds": [0.07, 0.04, 0.05, 0.08, 0.16, 0.38, 0.1, 0.07, 0.02, 0.08, 0.15, 0.02, 0.05, 0.02, 0.1, 0.01, 0.06, 0.07, 0.05, 0.0, 0.01, 0.03, 0.02, 0.03, 0.01, 0.04, 0.03, 0.01, 0.04, 0.01, 0.01, 0.08, 0.01, 0.05, 0.0, 0.01, 0.02, 0.0, 0.01, 0.0, 0.01, 0.02, 0.05, 0.03, 0.0, 0.0, 0.03, 0.01], "other_optical_frequencies_cm-1": [65, 82, 105, 118, 120, 134, 145, 164, 179, 239, 244, 281, 310, 334, 360, 389, 444, 514, 541, 550, 574, 640, 673, 710, 811, 856, 922, 939, 939, 1002, 1019, 1115, 1128, 1220, 1256, 1289, 1314, 1391, 1460, 1499, 1663, 1670, 2777, 2943, 3040, 3084, 3108, 3585], "highest_polar_longitudinal_frequency_cm-1": 3594}, "structure": {"cell": {"a": 5.085, "b": 5.202, "c": 11.654, "alpha": 79.33, "beta": 88.55, "gamma": 84.78}, "sites": [["Zn", "1a", 0, 0, 0], ["H", "2i", 0.0227, 0.8682, 0.6904], ["H", "2i", 0.19, 0.2389, 0.4049], ["H", "2i", 0.2052, 0.2365, 0.8012], ["H", "2i", 0.3867, 0.8324, 0.8232], ["H", "2i", 0.4394, 0.1736, 0.8915], ["H", "2i", 0.4493, 0.7228, 0.4641], ["C", "2i", 0.0254, 0.3028, 0.3447], ["C", "2i", 0.2081, 0.6042, 0.5879], ["P", "2i", 0.2645, 0.4423, 0.1459], ["O", "2i", 0.0898, 0.5124, 0.2555], ["O", "2i", 0.1432, 0.2382, 0.0963], ["O", "2i", 0.2924, 0.7077, 0.0709], ["O", "2i", 0.2813, 0.1021, 0.8641], ["O", "2i", 0.2938, 0.792, 0.5092], ["O", "2i", 0.3008, 0.3741, 0.6044], ["O", "2i", 0.4625, 0.669, 0.7959]], "relaxed_in": "r²SCAN+rVV10", "starting_structure": "a measured one from the Crystallography Open Database"}, "ground_state": {"method": "r²SCAN+rVV10", "program": "dft", "energy_above_hull_meV_per_atom": 83, "magnetic_order": "none"}, "notes_on_the_results": {"notes": ["Of the 2.15 that the ions add to the mean permittivity, 0.38 comes from the vibration at 156 cm⁻¹ (kinetic energy 58% O and 37% Zn). The lowest vibration that adds 0.1 or more is at 137 cm⁻¹ (82% O), and adds 0.16. The polar vibrations' mean frequency, weighted by what each adds and taken over inverse squares, is 200 cm⁻¹. That leaves out those under 82 cm⁻¹, which together add only 0.07.", "The lowest optical vibration's kinetic energy is 71% O and 15% C, and the highest one's 94% H.", "A proton lies in a short hydrogen bond, which harmonic vibrations describe poorly.", "The structure's symmetry forbids piezoelectricity.", "The remaining notes are on the crystal's structure and ground state.", "Its volume ends 5% smaller than in the measured structure from which it began. The calculation leaves out thermal and zero-point expansion."], "on_the_method": {"known_error": "In our tests against measurements, in r²SCAN, electronic permittivities of main-group and closed-shell compounds were typically 4% too high (65 crystals), and static ones under 20 were 4% off (85, mostly measured at room temperature), but no tested crystal was molecular or hydrogen-bonded."}}, "run_times": {"this_property": ["r²SCAN+rVV10 finite-difference Γ-point phonons with their ground state (33 atoms, 36 k-points): 5.8 min on 16 vCPUs (Intel Xeon).", "r²SCAN DFPT permittivity and Born charges with their ground state (33 atoms, 36 k-points, further k-points of its own for the field's response): 15 s on 16 vCPUs (AMD EPYC).", "Together these used 96 vCPU-minutes."]}}